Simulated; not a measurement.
{"formula": "Mo3CrB4", "space_group": "Imm2", "property": "relaxed structure and formation energy", "method": {"name": "r²SCAN", "program": "dft", "known_error": "On magnetic metals in our tests, it missed measured formation enthalpies by 0.08 eV per atom and volumes by 2% on average. Its competing phases and elements may have used any of our builds. Put on one zero, their energies agreed within 0.13 meV per atom in nine of ten, but about one magnetic run in fifty ended in another state."}, "notes": ["A learned potential took the relaxation's first steps, and DFT finished it. No distortion of lower symmetry was looked for, except any that an order of spins or orbitals brings, so the crystal may be unstable against one.", "The hull is built from a list of measured and predicted phases of these elements, in the same method. Most of those were relaxed by a learned potential and then loosely by DFT, which in a few left the potential's cell as it was.", "In our tests the cohesive energies of 22 transition metals missed by 0.4 eV per atom on average, and a compound carries its elements' errors in proportion.", "The states at the Fermi level are averaged over about 0.1 eV.", "A label such as Mo1 counts that element's sites, in the structure's order.", "The formation energy is relative to bcc Mo, antiferromagnetic bcc Cr and α-rhombohedral B.", "Our list of phases has no other structure of this formula, so none was compared.", "r²SCAN puts the magnetic metals Cr, Fe and Co too low in energy beside many of their compounds, so one that has been made can seem unstable, most of all where that element is among its competing phases. In our tests, the formation energies of CoSb, Co₂P, Zr₂Co, HfCo₂, FeGe, FeSi and Cr₃Si lay about 0.1 to 0.2 eV per atom above measured ones, but those of Pt's alloys with Cr or Fe (CrPt₃, FePt, FePt₃ and Fe₃Pt) lay about as far below.", "r²SCAN can give a metal moments that are too large, or that the real one lacks, and can choose the wrong order."], "values": {"formation_energy_eV_per_atom": -0.487, "energy_above_hull_meV_per_atom": 12, "cohesive_energy_eV_per_atom": 6.13, "band_gap_eV": 0.0, "states_at_fermi_level_per_eV_per_atom": 0.32, "unenhanced_sommerfeld_coefficient_mJ_per_K2_per_mol_of_atoms": 0.76, "density_g_per_cm3": 8.02, "volume_Å3_per_atom": 9.91, "magnetic_order": "antiferromagnetic", "kind_of_order_is_decided_in_this_method": true, "net_moment_μB_per_formula_unit": 0.0, "dimensions_of_bonding": 3, "is_polar": true, "nearest_neighbours_Å": {"B–B": 1.85, "Cr–B": 2.21, "Mo–B": 2.28}, "neighbours": {"Mo1": "7 B (4 at 2.30, 2 at 2.36 and 1 at 2.52 Å) and 10 Mo at 2.81 to 3.09 Å", "Mo2": "7 B (4 at 2.30, 2 at 2.33 and 1 at 2.52 Å), 2 Cr at 2.80 Å and 8 Mo (4 at 2.81, 2 at 3.08 and 2 at 3.09 Å)", "Mo3": "7 B (4 at 2.28, 2 at 2.31 and 1 at 2.35 Å), 4 Cr at 2.81 Å and 6 Mo (2 at 2.90, 2 at 3.08 and 2 at 3.09 Å)", "Cr": "7 B (2 at 2.21, 4 at 2.26 and 1 at 2.44 Å) and 6 Mo (2 at 2.80 and 4 at 2.81 Å)", "B1": "2 B at 1.86 Å (112° apart) and 7 Mo (4 at 2.30, 2 at 2.31 and 1 at 2.52 Å)", "B2": "2 B at 1.85 Å (114° apart), 2 Cr at 2.21 Å and 5 Mo (4 at 2.30 and 1 at 2.52 Å)", "B3": "2 B at 1.86 Å (112° apart), 6 Mo (4 at 2.28 and 2 at 2.36 Å) and 1 Cr at 2.44 Å", "B4": "2 B at 1.85 Å (114° apart), 4 Cr at 2.26 Å and 3 Mo (2 at 2.33 and 1 at 2.35 Å)"}, "shortest_distances_of_other_pairs_Å": {"Cr–Cr": 3.08}, "lowest_mixture_of_other_formulas": [{"formula": "MoB", "space_group": "I4_1/amd", "share_of_atoms": 0.75, "formation_energy_eV_per_atom": -0.525, "structure_is_from": "the Materials Project"}, {"formula": "CrB", "space_group": "I4_1/amd", "share_of_atoms": 0.25, "formation_energy_eV_per_atom": -0.424, "structure_is_from": "the Materials Project"}], "energy_above_that_mixture_meV_per_atom": 12}, "structure": {"cell": {"a": 3.08, "b": 3.09, "c": 16.667}, "sites": [["Mo", "2a", 0, 0, 0], ["Mo", "2a", 0, 0, 0.3934], ["Mo", "2b", 0, 0.5, 0.6476], ["Cr", "2b", 0, 0.5, 0.2536], ["B", "2a", 0, 0, 0.5445], ["B", "2a", 0, 0, 0.8489], ["B", "2b", 0, 0.5, 0.1072], ["B", "2b", 0, 0.5, 0.7883]], "relaxed_in": "r²SCAN", "before_relaxation": {"source": "a calculated one from the Open Quantum Materials Database", "space_group": "Imm2", "cell": {"a": 3.076, "b": 3.087, "c": 16.746}, "sites": [["Mo", "2a", 0, 0, 0], ["Mo", "2a", 0, 0, 0.3922], ["Mo", "2b", 0, 0.5, 0.6482], ["Cr", "2b", 0, 0.5, 0.2524], ["B", "2a", 0, 0, 0.5443], ["B", "2a", 0, 0, 0.847], ["B", "2b", 0, 0.5, 0.1063], ["B", "2b", 0, 0.5, 0.7879]]}}, "notes_on_the_results": {"notes": ["The relaxed crystal is itself among the listed phases, one from OQMD."]}, "run_times": {"relaxation_and_ground_state": ["The learned potential PET-OMat, first guess at the structure, which DFT may not use (8 atoms): 8 s on 4 vCPUs (AMD EPYC).", "r²SCAN single point, 7 runs (8 atoms): from 10 s (640 k-points, light settings) to 38 s (784 k-points, spin-polarised, light settings) on 4 vCPUs (AMD EPYC), summing to 2.6 min.", "r²SCAN single point, 13 runs (spin-polarised): from 13 s (8 atoms, 1,024 k-points) to 75 s (32 atoms, 196 k-points, light settings) on 16 vCPUs (AMD EPYC), summing to 6.6 min.", "r²SCAN relaxation, 5 runs (spin-polarised): from 13 s (8 atoms, 576 k-points, 5 steps) to 2.5 min (32 atoms, 140 k-points, 5 steps) on 16 vCPUs (AMD EPYC), summing to 4.0 min.", "r²SCAN single point with band energies (16 atoms, 540 k-points, bands at 404 k-points, spin-polarised): 64 s on 16 vCPUs (AMD EPYC).", "Together these used 3.3 vCPU-hours."]}}